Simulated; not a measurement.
{"formula": "CoSbS", "space_group": "Pca2_1", "property": "Mössbauer parameters", "of": {"nucleus": "121Sb"}, "method": {"name": "r²SCAN", "program": "dft", "known_error": "In our tests its isomer shifts missed 16 measured ones by 0.5 mm/s on average, and its quadrupole couplings missed 83 measured ones of various elements, three of them Sb's, by 10% in the median."}, "notes": ["The parameters are for atoms at rest. Velocities are for the γ ray of 37.13 keV. The coupling is eQVzz, for the ground level's tabulated quadrupole moment Q of −543 mb (Stone, IAEA, INDC(NDS)-0833, 2021).", "The isomer shift is against InSb, from the density at the nucleus by a straight line that is fitted to the measured shifts of 16 sites. In our tests that line put InSb itself at +0.47 mm/s, and not at zero. How well it ranks similar crystals hasn't been tested.", "Spin–orbit coupling is left out, which can move the gradients at and beside Sb. In our tests it moved some heavy elements' by next to nothing, and Bi's in Bi₂Se₃ by over half."], "caution": "The crystal's structure or ground state is in some doubt; see the notes after the results.", "values": {"sites": {"Sb": {"isomer_shift_mm_per_s": -0.63, "quadrupole_coupling_mm_per_s": -16.17, "Vzz_1e21_V_per_m2": 36.9, "asymmetry": 0.06, "Vzz_axis": "towards a neighbouring S"}}}, "structure": {"cell": {"a": 5.845, "b": 5.831, "c": 5.847}, "sites": [["Co", "4a", 0.0148, 0.2261, 0], ["Sb", "4a", 0.1222, 0.6323, 0.1186], ["S", "4a", 0.1236, 0.1214, 0.3722]], "relaxed_in": "r²SCAN", "starting_structure": "a calculated one from the Alexandria database"}, "ground_state": {"method": "r²SCAN", "program": "dft", "energy_above_hull_meV_per_atom": 29, "magnetic_order": "none"}, "notes_on_the_results": {"notes": ["By Löwdin's projections, Sb's valence shell holds 1.69 s and 3.14 p electrons, of which the p orbital along the axis of Vzz holds 0.80 electrons, and the two across it 1.17 each on average. These counts move charge from anions to cations, so they compare only between sites with like neighbours, and to about 0.03 electron. In our tests such counts followed large changes of a gradient, but not always those of about 10%. In a few test crystals an s electron was worth about −19 mm/s of shift, and a p electron +1.", "The remaining notes are on the crystal's structure and ground state.", "The crystal lies 29 meV per atom above another structure of this formula, a measured one (COD 9004094) in space group Pbca.", "Without spin–orbit coupling, a narrow gap in r²SCAN of a compound of Sb, Te, Hg or Tl can be too wide as well as too narrow."]}, "run_times": {"this_property": ["r²SCAN single point with electric field gradients (12 atoms, 200 k-points): 26 s on 4 vCPUs (Intel Xeon).", "r²SCAN single point (12 atoms, 200 k-points): 36 s on 4 vCPUs (AMD EPYC).", "Together these used 4.1 vCPU-minutes."]}}